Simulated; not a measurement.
{"formula": "C5H13KN2O9P2", "space_group": "P-1", "property": "electric field gradients and quadrupole couplings", "method": {"name": "r²SCAN+rVV10", "program": "dft", "known_error": "In our tests on 74 crystals, 83 quadrupole couplings of various elements lay typically 10% from the measured ones, and within 25% four times in five, though small ones can be far off."}, "notes": ["The gradients are for atoms at rest. Vzz is the tensor's principal value of largest size. A coupling is the size of eQVzz/h, for the isotope's tabulated quadrupole moment Q (Stone, IAEA, INDC(NDS)-0833, 2021). A site's number counts its element's sites in the structure's order.", "Our tests had no ²H, and no ¹⁴N in a molecule. Where water or a CH₃, NH₃ or NH₄ group turns, a measured coupling is an average, and can be far smaller.", "The remaining notes are on the crystal's structure and ground state.", "The gap in r²SCAN+rVV10 is typically 20 to 30% too narrow, by our tests."], "caution": "Some of these results are doubtful; see the notes after them.", "structure": {"cell": {"a": 6.864, "b": 6.852, "c": 13.231, "alpha": 94.15, "beta": 104.1, "gamma": 93.01}, "sites": [["K", "2i", 0.2029, 0.2911, 0.4488], ["C", "2i", 0.2543, 0.2291, 0.9809], ["C", "2i", 0.2734, 0.2893, 0.8877], ["C", "2i", 0.3584, 0.8273, 0.2419], ["C", "2i", 0.4219, 0.7379, 0.0129], ["C", "2i", 0.4282, 0.6443, 0.1907], ["P", "2i", 0.2135, 0.7464, 0.3348], ["P", "2i", 0.426, 0.9942, 0.6946], ["O", "2i", 0.0055, 0.7913, 0.8301], ["O", "2i", 0.0868, 0.5618, 0.2847], ["O", "2i", 0.1, 0.9168, 0.3621], ["O", "2i", 0.1726, 0.5621, 0.6003], ["O", "2i", 0.2253, 0.9116, 0.1593], ["O", "2i", 0.2617, 0.1252, 0.6362], ["O", "2i", 0.3578, 0.8959, 0.7802], ["O", "2i", 0.3776, 0.6907, 0.4325], ["O", "2i", 0.4911, 0.8534, 0.618], ["N", "2i", 0.4459, 0.2143, 0.041], ["N", "2i", 0.4771, 0.3092, 0.8933], ["H", "2i", 0.0378, 0.3369, 0.2088], ["H", "2i", 0.1234, 0.8381, 0.8066], ["H", "2i", 0.1181, 0.5168, 0.6566], ["H", "2i", 0.123, 0.1955, 0.0092], ["H", "2i", 0.1147, 0.1041, 0.6423], ["H", "2i", 0.1612, 0.3217, 0.8195], ["H", "2i", 0.1552, 0.0208, 0.1842], ["H", "2i", 0.2933, 0.6468, 0.6307], ["H", "2i", 0.2607, 0.739, 0.9852], ["H", "2i", 0.2961, 0.544, 0.1562], ["H", "2i", 0.4004, 0.7756, 0.5007], ["H", "2i", 0.465, 0.4287, 0.752], ["H", "2i", 0.4936, 0.1658, 0.1164]], "relaxed_in": "r²SCAN+rVV10", "starting_structure": "a measured one from the Crystallography Open Database"}, "values": {"sites": {"K": {"Vzz_1e21_V_per_m2": -2.54, "asymmetry": 0.31, "isotope": "39K", "quadrupole_coupling_size_MHz": 3.7, "highest_NQR_line_MHz": 1.88}, "C1": {"Vzz_1e21_V_per_m2": -2.58, "asymmetry": 0.33}, "C2": {"Vzz_1e21_V_per_m2": -2.91, "asymmetry": 0.37}, "C3": {"Vzz_1e21_V_per_m2": 3.07, "asymmetry": 0.34}, "C4": {"Vzz_1e21_V_per_m2": -2.12, "asymmetry": 0.06}, "C5": {"Vzz_1e21_V_per_m2": 3.74, "asymmetry": 0.4}, "P1": {"Vzz_1e21_V_per_m2": 3.44, "asymmetry": 0.43}, "P2": {"Vzz_1e21_V_per_m2": 3.18, "asymmetry": 0.49}, "O1": {"Vzz_1e21_V_per_m2": -12.4, "asymmetry": 0.88, "isotope": "17O", "quadrupole_coupling_size_MHz": 7.68, "highest_NQR_line_MHz": 2.07}, "O2": {"Vzz_1e21_V_per_m2": 7.84, "asymmetry": 0.16, "isotope": "17O", "quadrupole_coupling_size_MHz": 4.86, "highest_NQR_line_MHz": 1.45}, "O3": {"Vzz_1e21_V_per_m2": 8.01, "asymmetry": 0.14, "isotope": "17O", "quadrupole_coupling_size_MHz": 4.96, "highest_NQR_line_MHz": 1.48}, "O4": {"Vzz_1e21_V_per_m2": -14.0, "asymmetry": 0.88, "isotope": "17O", "quadrupole_coupling_size_MHz": 8.64, "highest_NQR_line_MHz": 2.33}, "O5": {"Vzz_1e21_V_per_m2": 16.7, "asymmetry": 0.92, "isotope": "17O", "quadrupole_coupling_size_MHz": 10.4, "highest_NQR_line_MHz": 2.78}, "O6": {"Vzz_1e21_V_per_m2": 11.2, "asymmetry": 0.61, "isotope": "17O", "quadrupole_coupling_size_MHz": 6.93, "highest_NQR_line_MHz": 1.96}, "O7": {"Vzz_1e21_V_per_m2": 7.76, "asymmetry": 0.4, "isotope": "17O", "quadrupole_coupling_size_MHz": 4.81, "highest_NQR_line_MHz": 1.4}, "O8": {"Vzz_1e21_V_per_m2": 11.5, "asymmetry": 0.68, "isotope": "17O", "quadrupole_coupling_size_MHz": 7.1, "highest_NQR_line_MHz": 1.98}, "O9": {"Vzz_1e21_V_per_m2": 7.68, "asymmetry": 0.12, "isotope": "17O", "quadrupole_coupling_size_MHz": 4.76, "highest_NQR_line_MHz": 1.42}, "N1": {"Vzz_1e21_V_per_m2": 3.17, "asymmetry": 0.39, "Vzz_axis": "at 86° to the line to its nearest atom, an H", "isotope": "14N", "quadrupole_coupling_size_MHz": 1.56, "highest_NQR_line_MHz": 1.33}, "N2": {"Vzz_1e21_V_per_m2": -4.47, "asymmetry": 0.04, "Vzz_axis": "at 86° to its shortest bond (to C)", "isotope": "14N", "quadrupole_coupling_size_MHz": 2.21, "highest_NQR_line_MHz": 1.68}, "H1": {"Vzz_1e21_V_per_m2": 3.47, "asymmetry": 0.12, "isotope": "2H", "quadrupole_coupling_size_MHz": 0.24, "highest_NQR_line_MHz": 0.187}, "H2": {"Vzz_1e21_V_per_m2": 3.35, "asymmetry": 0.11, "isotope": "2H", "quadrupole_coupling_size_MHz": 0.231, "highest_NQR_line_MHz": 0.18}, "H3": {"Vzz_1e21_V_per_m2": 3.73, "asymmetry": 0.11, "isotope": "2H", "quadrupole_coupling_size_MHz": 0.258, "highest_NQR_line_MHz": 0.2}, "H4": {"Vzz_1e21_V_per_m2": 2.89, "asymmetry": 0.08, "isotope": "2H", "quadrupole_coupling_size_MHz": 0.199, "highest_NQR_line_MHz": 0.154}, "H5": {"Vzz_1e21_V_per_m2": 1.86, "asymmetry": 0.11, "isotope": "2H", "quadrupole_coupling_size_MHz": 0.129, "highest_NQR_line_MHz": 0.1}, "H6": {"Vzz_1e21_V_per_m2": 2.72, "asymmetry": 0.1, "isotope": "2H", "quadrupole_coupling_size_MHz": 0.188, "highest_NQR_line_MHz": 0.146}, "H7": {"Vzz_1e21_V_per_m2": 3.04, "asymmetry": 0.14, "isotope": "2H", "quadrupole_coupling_size_MHz": 0.21, "highest_NQR_line_MHz": 0.165}, "H8": {"Vzz_1e21_V_per_m2": 3.98, "asymmetry": 0.09, "isotope": "2H", "quadrupole_coupling_size_MHz": 0.275, "highest_NQR_line_MHz": 0.212}, "H9": {"Vzz_1e21_V_per_m2": 2.79, "asymmetry": 0.1, "isotope": "2H", "quadrupole_coupling_size_MHz": 0.193, "highest_NQR_line_MHz": 0.149}, "H10": {"Vzz_1e21_V_per_m2": 2.68, "asymmetry": 0.07, "isotope": "2H", "quadrupole_coupling_size_MHz": 0.185, "highest_NQR_line_MHz": 0.142}, "H11": {"Vzz_1e21_V_per_m2": 2.44, "asymmetry": 0.11, "isotope": "2H", "quadrupole_coupling_size_MHz": 0.168, "highest_NQR_line_MHz": 0.131}, "H12": {"Vzz_1e21_V_per_m2": 2.69, "asymmetry": 0.09, "isotope": "2H", "quadrupole_coupling_size_MHz": 0.186, "highest_NQR_line_MHz": 0.143}, "H13": {"Vzz_1e21_V_per_m2": 2.05, "asymmetry": 0.15, "isotope": "2H", "quadrupole_coupling_size_MHz": 0.142, "highest_NQR_line_MHz": 0.112}}}, "ground_state": {"method": "r²SCAN+rVV10", "program": "dft", "energy_above_hull_meV_per_atom": 177, "magnetic_order": "none"}, "notes_on_the_results": {"notes": ["By Löwdin's projections, N1's p orbital along the axis of Vzz holds 1.18 electrons, and the two across it 1.39 each on average; N2's p orbital along the axis of Vzz holds 1.44 electrons, and the two across it 1.20 each on average. These counts move charge from anions to cations, so they compare only between sites with like neighbours, and to about 0.03 electron. In our tests such counts followed large changes of a gradient, but not always those of about 10%.", "Where the asymmetry is near 1, Vzz's sign and axis say little."]}, "run_times": {"this_property": ["r²SCAN+rVV10 single point with electric field gradients (64 atoms, 72 k-points): 38 s on 16 vCPUs (AMD EPYC).", "r²SCAN+rVV10 single point (64 atoms, 72 k-points): 46 s on 16 vCPUs (AMD EPYC).", "Together these used 22 vCPU-minutes."]}}